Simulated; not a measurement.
{"series": "A free film of θ (C2/m) Al2O3 with (-201) faces, 6 layers of cations thick, in a 2×1 cell, at its crystal's own lattice, with n × (H2O taken up) on each face of the cell", "what_changes": "the number n", "about": "These values are gathered from the members' own records, and the series may have further members that aren't given here. A pair of members is compared in the methods that have both. The methods disagree on it if two put it in opposite orders, each by more than any stated margin, and it's otherwise too close to tell if one is within that margin. Signs are counted likewise. A percentage is null where the mean size is within the margin. Agreement between methods doesn't show that they're right.", "quantities": [{"quantity": "the mean surface energy of its two faces, against free H2O at 0 K, in J/m²", "methods_and_checks": ["Single points, in VASP unless another code is named, on r²SCAN+rVV10 structures that the learned potential PET-MAD searched, at 0 K with static nuclei. One-shot HSE06 is HSE06's energy and levels on r²SCAN+rVV10's orbitals, without self-consistency. r²SCAN+rVV10's adsorption energies of water, with no vibrations, against 10 heats measured on oxides' powders: 39% off on average (our mark is 25%), and 10 are too large in size; the changes between them are 59% off (mark 50%), and 26 of 33 go the right way. This missed our marks. r²SCAN+rVV10's adsorption energies of water and ammonia, with no vibrations, against 6 from thermal desorption off single faces of TiO2 and MgO: 24% off on average (our mark is 25%), and 5 are too large in size; the changes between them are 40% off (mark 50%), and 6 of 6 go the right way. This met our marks. r²SCAN+rVV10's surface energies with water, against 7 measured on powders: 62% off on average (our mark is 25%), and 0 are too large in size; the changes between them are 92% off (mark 50%), and 13 of 17 go the right way. This missed our marks. A search with twice the effort, from another seed, found a lower form, by over 0.02 J/m², in 3 of 34 films with an ending or moved ions that keep their phase. The largest gain was 0.09 J/m², or 8% of their mean surface energy. The records give the forms so found, but a film with no such start may have missed as much."], "members": [{"member": "n = 2", "r²SCAN+rVV10": -0.006, "r²SCAN": -0.114, "PBEsol": -0.143, "LDA": -0.224, "one-shot HSE06": -0.094}, {"member": "n = 4", "note": "Some of its molecules are on no cation, and its levels depend on how those are turned, so they aren't compared.", "r²SCAN+rVV10": -0.814, "r²SCAN": -0.833, "PBEsol": -0.905, "LDA": -1.253, "one-shot HSE06": -0.729}], "agreement": {"margin": 0.02, "all methods": {"on_each_member's_sign": {"agree": 1, "disagree": 0, "too_close_to_tell": 1}, "on_each_pair's_order": {"agree": 1, "disagree": 0}}, "r²SCAN against r²SCAN+rVV10": {"on_each_member's_sign": {"agree": 1, "disagree": 0, "too_close_to_tell": 1}, "on_each_pair's_order": {"agree": 1, "disagree": 0}, "mean_difference": -0.0635, "mean_absolute_difference_as_percent_of_the_mean_size": 15.5, "mean_absolute_difference_in_changes_between_members_as_percent_of_their_mean_size": 11.0}, "PBEsol against r²SCAN+rVV10": {"on_each_member's_sign": {"agree": 1, "disagree": 0, "too_close_to_tell": 1}, "on_each_pair's_order": {"agree": 1, "disagree": 0}, "mean_difference": -0.114, "mean_absolute_difference_as_percent_of_the_mean_size": 27.8, "mean_absolute_difference_in_changes_between_members_as_percent_of_their_mean_size": 5.7}, "LDA against r²SCAN+rVV10": {"on_each_member's_sign": {"agree": 1, "disagree": 0, "too_close_to_tell": 1}, "on_each_pair's_order": {"agree": 1, "disagree": 0}, "mean_difference": -0.328, "mean_absolute_difference_as_percent_of_the_mean_size": 80.1, "mean_absolute_difference_in_changes_between_members_as_percent_of_their_mean_size": 27.4}, "one-shot HSE06 against r²SCAN+rVV10": {"on_each_member's_sign": {"agree": 1, "disagree": 0, "too_close_to_tell": 1}, "on_each_pair's_order": {"agree": 1, "disagree": 0}, "mean_difference": -0.0015, "mean_absolute_difference_as_percent_of_the_mean_size": 21.1, "mean_absolute_difference_in_changes_between_members_as_percent_of_their_mean_size": 21.4}}}, {"quantity": "the film's energy over the compound's usual crystal, against free H2O at 0 K, in meV per cation", "methods_and_checks": ["Single points, in VASP unless another code is named, on r²SCAN+rVV10 structures that the learned potential PET-MAD searched, at 0 K with static nuclei. One-shot HSE06 is HSE06's energy and levels on r²SCAN+rVV10's orbitals, without self-consistency. r²SCAN+rVV10's adsorption energies of water, with no vibrations, against 10 heats measured on oxides' powders: 39% off on average (our mark is 25%), and 10 are too large in size; the changes between them are 59% off (mark 50%), and 26 of 33 go the right way. This missed our marks. r²SCAN+rVV10's adsorption energies of water and ammonia, with no vibrations, against 6 from thermal desorption off single faces of TiO2 and MgO: 24% off on average (our mark is 25%), and 5 are too large in size; the changes between them are 40% off (mark 50%), and 6 of 6 go the right way. This met our marks. r²SCAN+rVV10's surface energies with water, against 7 measured on powders: 62% off on average (our mark is 25%), and 0 are too large in size; the changes between them are 92% off (mark 50%), and 13 of 17 go the right way. This missed our marks. A search with twice the effort, from another seed, found a lower form, by over 0.02 J/m², in 3 of 34 films with an ending or moved ions that keep their phase. The largest gain was 0.09 J/m², or 8% of their mean surface energy. The records give the forms so found, but a film with no such start may have missed as much."], "members": [{"member": "n = 2", "r²SCAN+rVV10": 75.6, "r²SCAN": 30.2, "PBEsol": 64.0, "LDA": 80.0, "one-shot HSE06": 25.1}, {"member": "n = 4", "note": "Some of its molecules are on no cation, and its levels depend on how those are turned, so they aren't compared.", "r²SCAN+rVV10": -97.1, "r²SCAN": -123.4, "PBEsol": -98.9, "LDA": -140.0, "one-shot HSE06": -110.6}], "agreement": {"margin": 3.0, "all methods": {"on_each_member's_sign": {"agree": 2, "disagree": 0}, "on_each_pair's_order": {"agree": 1, "disagree": 0}}, "r²SCAN against r²SCAN+rVV10": {"on_each_member's_sign": {"agree": 2, "disagree": 0}, "on_each_pair's_order": {"agree": 1, "disagree": 0}, "mean_difference": -35.9, "mean_absolute_difference_as_percent_of_the_mean_size": 41.5, "mean_absolute_difference_in_changes_between_members_as_percent_of_their_mean_size": 11.1}, "PBEsol against r²SCAN+rVV10": {"on_each_member's_sign": {"agree": 2, "disagree": 0}, "on_each_pair's_order": {"agree": 1, "disagree": 0}, "mean_difference": -6.7, "mean_absolute_difference_as_percent_of_the_mean_size": 7.8, "mean_absolute_difference_in_changes_between_members_as_percent_of_their_mean_size": 5.7}, "LDA against r²SCAN+rVV10": {"on_each_member's_sign": {"agree": 2, "disagree": 0}, "on_each_pair's_order": {"agree": 1, "disagree": 0}, "mean_difference": -19.2, "mean_absolute_difference_as_percent_of_the_mean_size": 27.4, "mean_absolute_difference_in_changes_between_members_as_percent_of_their_mean_size": 27.4}, "one-shot HSE06 against r²SCAN+rVV10": {"on_each_member's_sign": {"agree": 2, "disagree": 0}, "on_each_pair's_order": {"agree": 1, "disagree": 0}, "mean_difference": -32.0, "mean_absolute_difference_as_percent_of_the_mean_size": 37.1, "mean_absolute_difference_in_changes_between_members_as_percent_of_their_mean_size": 21.4}}}, {"quantity": "the energy of the change from the bare film, against free H2O at 0 K, in eV for each (H2O taken up)", "methods_and_checks": ["Single points, in VASP unless another code is named, on r²SCAN+rVV10 structures that the learned potential PET-MAD searched, at 0 K with static nuclei. One-shot HSE06 is HSE06's energy and levels on r²SCAN+rVV10's orbitals, without self-consistency. r²SCAN+rVV10's adsorption energies of water, with no vibrations, against 10 heats measured on oxides' powders: 39% off on average (our mark is 25%), and 10 are too large in size; the changes between them are 59% off (mark 50%), and 26 of 33 go the right way. This missed our marks. r²SCAN+rVV10's adsorption energies of water and ammonia, with no vibrations, against 6 from thermal desorption off single faces of TiO2 and MgO: 24% off on average (our mark is 25%), and 5 are too large in size; the changes between them are 40% off (mark 50%), and 6 of 6 go the right way. This met our marks. r²SCAN+rVV10's surface energies with water, against 7 measured on powders: 62% off on average (our mark is 25%), and 0 are too large in size; the changes between them are 92% off (mark 50%), and 13 of 17 go the right way. This missed our marks. A search with twice the effort, from another seed, found a lower form, by over 0.02 J/m², in 3 of 34 films with an ending or moved ions that keep their phase. The largest gain was 0.09 J/m², or 8% of their mean surface energy. The records give the forms so found, but a film with no such start may have missed as much."], "members": [{"member": "n = 2", "r²SCAN+rVV10": -2.096, "r²SCAN": -1.969, "PBEsol": -1.838, "LDA": -2.148, "one-shot HSE06": -1.732}, {"member": "n = 4", "note": "Some of its molecules are on no cation, and its levels depend on how those are turned, so they aren't compared.", "r²SCAN+rVV10": -1.566, "r²SCAN": -1.445, "PBEsol": -1.408, "LDA": -1.734, "one-shot HSE06": -1.273}], "agreement": {"margin": 0.03, "all methods": {"on_each_member's_sign": {"agree": 2, "disagree": 0}, "on_each_pair's_order": {"agree": 1, "disagree": 0}}, "r²SCAN against r²SCAN+rVV10": {"on_each_member's_sign": {"agree": 2, "disagree": 0}, "on_each_pair's_order": {"agree": 1, "disagree": 0}, "mean_difference": 0.124, "mean_absolute_difference_as_percent_of_the_mean_size": 6.8, "mean_absolute_difference_in_changes_between_members_as_percent_of_their_mean_size": 1.1}, "PBEsol against r²SCAN+rVV10": {"on_each_member's_sign": {"agree": 2, "disagree": 0}, "on_each_pair's_order": {"agree": 1, "disagree": 0}, "mean_difference": 0.208, "mean_absolute_difference_as_percent_of_the_mean_size": 11.4, "mean_absolute_difference_in_changes_between_members_as_percent_of_their_mean_size": 18.9}, "LDA against r²SCAN+rVV10": {"on_each_member's_sign": {"agree": 2, "disagree": 0}, "on_each_pair's_order": {"agree": 1, "disagree": 0}, "mean_difference": -0.11, "mean_absolute_difference_as_percent_of_the_mean_size": 6.0, "mean_absolute_difference_in_changes_between_members_as_percent_of_their_mean_size": 21.9}, "one-shot HSE06 against r²SCAN+rVV10": {"on_each_member's_sign": {"agree": 2, "disagree": 0}, "on_each_pair's_order": {"agree": 1, "disagree": 0}, "mean_difference": 0.329, "mean_absolute_difference_as_percent_of_the_mean_size": 17.9, "mean_absolute_difference_in_changes_between_members_as_percent_of_their_mean_size": 13.4}}}, {"quantity": "the mean surface stress, in N/m", "methods_and_checks": ["Single points, in VASP unless another code is named, on r²SCAN+rVV10 structures that the learned potential PET-MAD searched, at 0 K with static nuclei. One-shot HSE06 is HSE06's energy and levels on r²SCAN+rVV10's orbitals, without self-consistency. It hasn't been checked against measurements. A search with twice the effort, from another seed, found a lower form, by over 0.02 J/m², in 3 of 34 films with an ending or moved ions that keep their phase. The largest gain was 0.09 J/m², or 8% of their mean surface energy. The records give the forms so found, but a film with no such start may have missed as much."], "members": [{"member": "n = 2", "r²SCAN+rVV10": 2.25}, {"member": "n = 4", "note": "Some of its molecules are on no cation, and its levels depend on how those are turned, so they aren't compared.", "r²SCAN+rVV10": 0.38}]}]}